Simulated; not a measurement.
{"formula": "CsRbAsP2", "space_group": "Fmmm", "property": "spin–orbit splittings at the band edges", "method": {"name": "r²SCAN with spin–orbit coupling", "program": "dft", "known_error": "In our tests on 11 semiconductors with no atom heavier than tellurium, r²SCAN's split-off energies were typically 5% under the measured ones (in Carrier and Wei, arXiv:cond-mat/0403409), while its gaps are usually too narrow, and its spin splittings have had only one test against measurement (Sakano et al., arXiv:1205.3005)."}, "notes": ["The bands, and so the gap, were made self-consistent with spin–orbit coupling, with no atom moved.", "The crystal has an inversion, which with time reversal keeps every level twofold, so no band's spins are split.", "Coordinates of k are in the reciprocal axes of the conventional cell."], "caution": "The crystal's structure or ground state is in some doubt; see the notes after the results.", "values": {"r²SCAN_gap_without_the_coupling_eV": 0.9, "r²SCAN_gap_with_the_coupling_eV": 0.9, "valence_top_at": "zone-boundary point k = (0, 1, 0)", "conduction_bottom_at": "zone-boundary point k = (0, 1, 0)", "valence_spin_splitting_meV": 0, "valence_spin_splitting_coefficient_α_eV_Å": 0, "conduction_spin_splitting_meV": 0, "conduction_spin_splitting_coefficient_α_eV_Å": 0}, "structure": {"cell": {"a": 9.679, "b": 9.931, "c": 13.972}, "sites": [["Cs", "8h", 0, 0.211, 0], ["Rb", "8f", 0.25, 0.25, 0.25], ["As", "8i", 0, 0, 0.3376], ["P", "16n", 0.2005, 0, 0.4233]], "relaxed_in": "r²SCAN+rVV10", "starting_structure": "a calculated one from the Open Quantum Materials Database"}, "ground_state": {"method": "r²SCAN+rVV10", "program": "dft", "energy_above_hull_meV_per_atom": 8, "magnetic_order": "none"}, "notes_on_the_results": {"notes": ["Without the coupling, neither edge is a threefold level that lies clear of the other bands, so no split-off energy is given.", "The remaining notes are on the crystal's structure and ground state.", "At its size, the gap in r²SCAN+rVV10 is typically 20 to 40% too narrow, by our tests, and can be under half the real one."]}, "run_times": {"this_property": ["r²SCAN single point, 2 runs (10 atoms): 4 s (32 k-points) and 8 s (128 k-points) on 4 vCPUs (AMD EPYC).", "r²SCAN single point with band energies (10 atoms, 75 k-points, bands at 88 k-points): 15 s on 16 vCPUs (Intel Xeon).", "r²SCAN single point with band energies (10 atoms, 75 k-points, bands at 4 k-points): 7 s on 4 vCPUs (AMD EPYC).", "r²SCAN+SOC single point with band energies (10 atoms, 4×4×4 k-mesh, with a search for the band edges over many further k-points): 20 s on 16 vCPUs (Intel Xeon).", "Together these used 11 vCPU-minutes."]}}